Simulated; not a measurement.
{"formula": "NbNi8", "space_group": "I4/mmm", "property": "optical response and colour of a metal", "method": {"name": "r²SCAN", "program": "dft", "known_error": "In our tests on 21 metals, its reflectance near 633 nm missed the measured one by 4 percentage points in the median, but by 19 to 28 in copper, TiN and AuAl₂, and in an earlier test by 38 in VN."}, "notes": ["The spectrum is that of independent particles, without local fields or spin–orbit coupling. The free electrons' damping isn't calculated, but taken as 0.1 eV. The transitions between bands are smeared by 0.1 eV, and their lifetimes, which would smooth peaks and dips, are left out.", "A reflectance is a flat surface's at normal incidence, and the colour is that of its mirror reflection in daylight. They and ε are means over polarisations. The film is free-standing and has that mean ε, and the sunlight is AM1.5G. The sphere is far smaller than the wavelength, and a value for a range is a mean over photon energy.", "These are the figures of the magnetic order that is given, and can change much with that order. The plasma energy and colour can be far off if the moments are false.", "The lowest plasmon is taken as the first energy at which ε₁ rises through zero with an ε₂ under 2, or under 5 if that zero is sharp. The strongest peak of energy loss can lie far higher. Over 8 eV ε₁ often grazes zero, so the plasmon can be many eV wide, and another zero could have counted. Its energy hasn't been tested against measurement."], "caution": "The crystal's structure or ground state is in some doubt; see the notes after the results.", "structure": {"cell": {"a": 7.533, "c": 3.542}, "sites": [["Nb", "2a", 0, 0, 0], ["Ni", "8h", 0.3301, 0.3301, 0], ["Ni", "8i", 0.337, 0, 0]], "relaxed_in": "r²SCAN", "starting_structure": "a calculated one from the Alexandria database"}, "values": {"unscreened_plasma_energy_of_free_electrons_eV": 4.16, "least_unscreened_plasma_energy_over_polarisations_eV": 4.07, "polarisation_of_plasmon_and_onset": "none, as they are those of the mean ε", "lowest_plasmon_eV": 12.6, "interband_onset_eV": null, "reflectance_percent": {"450 nm": 66, "550 nm": 65, "633 nm": 67, "650 nm": 67}, "permittivity_at_633_nm": {"ε1": -9.3, "ε2": 34}, "interband_ε2": {"0.5 eV": 90, "0.75 eV": 55, "1 eV": 49, "1.25 eV": 47, "1.5 eV": 40, "2 eV": 32, "3 eV": 17, "5 eV": 7.4}, "plasmonic_quality_−ε1/ε2_at_633_nm": 0.27, "colour_CIELAB": {"L*": 85, "a*": 1, "b*": -1, "C*": 1}, "sunlight_absorbed_by_an_opaque_piece_percent": 33, "daylight_through_a_10_nm_film_percent": 13, "width_of_hyperbolic_range_eV": 0.0, "absorption_of_a_small_sphere_in_water_um2_per_um3": {"400 to 700 nm": 10, "700 to 1350 nm": 3.2}, "mean_interband_ε2_from_800_to_2500_nm": 52}, "ground_state": {"method": "r²SCAN", "program": "dft", "energy_above_hull_meV_per_atom": 29, "magnetic_order": "ferromagnetic"}, "notes_on_the_results": {"notes": ["The free electrons' plasma energy is 4.16 eV (4.1 across c and 4.3 along c). The mean ε₁ first rises through zero at 1.07 eV, but with an ε₂ of 48 that is too damped to count as a plasmon. The lowest zero that is sharp, or has little loss, is the plasmon at 12.60 eV.", "The mean ε₂ of the transitions between bands is already over 1 at 0.3 eV, the lowest energy that is looked at, so no onset is given. A clear window, in which it stays under 1 just above the plasmon, is looked for only where the plasmon lies under 5 eV.", "At 633 nm, depending on the polarisation, it reflects 68% across c and 65% along c, a contrast of 2 points by the unrounded values.", "The absorption of a small sphere of it in water has no strong, clear peak between 0.5 and 5 eV, but rises to 72 μm² per μm³ by 5 eV. The sphere's plasmon needs ε₁ near −3.5 and a small ε₂.", "From 1.00 eV to 1.30 eV, ε₁ is negative for one polarisation and positive for another, and that is the widest of several such stretches. But to count as hyperbolic it has to be larger in size than ε₂ in both, and no such range is 0.05 eV wide. Within that stretch it comes nearest at 1.13 eV, where ε is 4.6 + 47i across c and −4.9 + 50i along c.", "The remaining notes are on the crystal's structure and ground state.", "DFT often gives a metal weak moments that the real one lacks, so this one's may not be real."]}, "run_times": {"this_property": ["r²SCAN single point with independent-particle optics (9 atoms, 1,029 k-points, 160 bands, k·p interpolation between the k-points, spin-polarised): 4.9 min on 4 vCPUs (AMD EPYC)."]}}